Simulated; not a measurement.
{"formula": "SrPbO3", "space_group": "Pnma", "property": "surface energy and band edges", "of": {"face": "(0 1 0)", "terminations": ["O, with Pb at 0.43 Å beneath it as cut", "SrO, with O at 1.66 Å beneath it as cut"]}, "method": {"name": "r²SCAN on a slab, with HSE06 for the band edges that are marked so", "program": "dft", "known_error": "In our tests on ten faces, ionisation energies were on average 0.4 eV off in HSE06 and 0.8 in r²SCAN, and up to 1.1 and 1.7 too low (MgO), and seven faces' affinities 0.3 and 0.4 eV off on average, and up to 0.9 and 1.2; the surface energy is untested."}, "notes": ["The band edges are the crystal's own, and leave out the face's states in the gap, which either side may hold.", "The cut breaks 17.0 Sr–O (2.51 to 2.96 Å) and 5.7 Pb–O (2.18 Å) bonds per nm², for the two new faces together.", "The slab's two sides differ, so its energy and stress are their means, and any pair of numbers is in the order of the terminations.", "The slab is bare and stoichiometric. A learned potential (PET-OMat) chose its cut and starting positions, from which r²SCAN relaxed it, with its middle held. A reconstruction may have been missed."], "caution": "The crystal's structure or ground state is in some doubt; see the notes after the results.", "structure": {"cell": {"a": 6.013, "b": 8.355, "c": 5.876}, "sites": [["Sr", "4c", 0.0491, 0.25, 0.4875], ["Pb", "4a", 0, 0, 0], ["O", "4c", 0.4639, 0.25, 0.597], ["O", "8d", 0.2045, 0.5511, 0.7016]], "relaxed_in": "r²SCAN", "starting_structure": "a measured one from the Crystallography Open Database", "slab": {"atoms": 60, "thickness_A": 25.1, "surface_cell": {"a": 5.88, "b": 6.01, "gamma": 90.0}}}, "values": {"mean_surface_energy_J_per_m2": 1.05, "ionisation_energy_eV": [6.21, 4.58], "electron_affinity_eV": [5.21, 3.57], "ionisation_energy_hse06_eV": [6.58, 5.07], "electron_affinity_hse06_eV": [5.2, 3.7], "empty_surface_states_below_conduction_bottom_eV": 0.39, "mean_tensile_surface_stress_averaged_over_directions_N_per_m": 1.0, "outer_atoms_move_out_from_slab_middle_A": [{"O": -0.1}, {"Sr": -0.24, "O": -0.02}]}, "ground_state": {"method": "r²SCAN", "program": "dft", "energy_above_hull_meV_per_atom": 0, "magnetic_order": "none"}, "notes_on_the_results": {"notes": ["The values leave out spin–orbit coupling, which takes the crystal's gap from 1.00 to 0.98 eV, and can move both band edges.", "Another cut of this face gives 0.97 J/m², as the mean of its two sides.", "The remaining notes are on the crystal's structure and ground state.", "Learned potentials relaxed some other structures of this formula and put them higher, and DFT didn't calculate them, so one may still be lower.", "At its size, the gap in r²SCAN is typically 20 to 40% too narrow, by our tests, and can be under half the real one."]}, "run_times": {"this_property": ["The learned potential PET-OMat, first guess at the structure, which DFT may not use (20 atoms): 16 s on 4 vCPUs (AMD EPYC).", "The learned potential PET-OMat, screening and relaxations of candidate slabs, 3 runs (at most 128 atoms): from 1.7 min (1 face) to 13 min (13 faces) on 16 vCPUs (AMD EPYC), summing to 17 min.", "r²SCAN relaxation in a fixed cell, 8 runs (cell with vacuum): from 13 s (40 atoms, 6 k-points, 6 steps) to 4.7 min (120 atoms, 24 k-points, 6 steps) on 16 vCPUs, summing to 10 min.", "r²SCAN relaxation in a fixed cell (40 atoms, 9 k-points, cell with vacuum, 6 steps): 4 s on one H100 GPU.", "r²SCAN single point, 12 runs: from 12 s (20 atoms, 48 k-points) to 2.6 min (40 atoms, 20 k-points, cell with vacuum) on 4 vCPUs, summing to 11 min.", "r²SCAN single point, 10 runs: from 33 s (60 atoms, 25 k-points, cell with vacuum) to 5.1 min (120 atoms, 45 k-points, cell with vacuum) on 16 vCPUs (AMD EPYC), summing to 16 min.", "r²SCAN single point with band energies, 4 runs (cell with vacuum): from 66 s (60 atoms, 20 k-points, bands at 16 k-points) to 6.4 min (120 atoms, 45 k-points, bands at 14 k-points) on 16 vCPUs (AMD EPYC), summing to 10 min.", "r²SCAN single point with band energies, 2 runs (20 atoms, bands at 1 k-point): 9 s (24 k-points) and 13 s (64 k-points) on 4 vCPUs (Intel Xeon).", "HSE06 single point with band energies (20 atoms, 64 k-points, bands at 2 k-points): 32 s on 16 vCPUs (AMD EPYC).", "HSE06 single point, 4 runs (cell with vacuum): from 55 s (40 atoms, 9 k-points) to 10 min (80 atoms, 8 k-points) on 16 vCPUs, summing to 14 min.", "Together these used 19 vCPU-hours and 4 s of an H100.", "These runs were for 4 cuts of its faces together."]}}